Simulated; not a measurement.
{"formula": "Y2Au2Ga3", "space_group": "C2/m", "property": "Mössbauer parameters", "of": {"nucleus": "197Au"}, "method": {"name": "r²SCAN", "program": "dft", "known_error": "Those of linear gold(I) were 11 to 38% too small, and those of square-planar gold(III) up to 1.9 mm/s off, most of all where the measured one is near zero."}, "notes": ["Spin–orbit coupling is left out, which can move the gradients at and beside Au. In our tests it moved some heavy elements' by next to nothing, and Bi's in Bi₂Se₃ by over half.", "Where the asymmetry is near 1, the signs and Vzz's axis say little.", "The line was fitted to shifts from −1.47 to +2.45 mm/s, so one outside that range may be further off."], "values": {"sites": {"Au": {"isomer_shift_mm_per_s": null, "quadrupole_splitting_mm_per_s": -2.07, "Vzz_1e21_V_per_m2": -17.0, "asymmetry": 0.96, "Vzz_axis": "at 69° to its shortest bond (to Ga)"}}}, "structure": {"cell": {"a": 10.517, "b": 4.342, "c": 6.64, "beta": 113.4}, "sites": [["Y", "4i", 0.3522, 0, 0.223], ["Au", "4i", 0.345, 0, 0.7546], ["Ga", "2a", 0, 0, 0], ["Ga", "4i", 0.0949, 0, 0.4268]], "relaxed_in": "r²SCAN", "starting_structure": "a calculated one from the Alexandria database"}, "ground_state": {"method": "r²SCAN", "program": "dft", "energy_above_hull_meV_per_atom": 69, "magnetic_order": "none"}, "notes_on_the_results": {"notes": ["The parameters are for atoms at rest. Velocities are for the γ ray of 77.3 keV. The splitting has the sign of eQVzz, for the ground level's tabulated quadrupole moment Q of +547 mb (Stone, IAEA, INDC(NDS)-0833, 2021).", "At Au the isomer shift comes out as +4.52 mm/s.", "By Löwdin's projections in the DFT code, Au's d orbitals hold 9.53 electrons, and dxy + dx²−y² − (dxz + dyz)/2 − dz² is 0.00, with z along the axis of Vzz. These counts move charge from anions to cations, so they compare only between sites with like neighbours, and to about 0.03 electron. A positive imbalance makes Vzz more positive, but uneven p orbitals, which aren't counted, often outweigh it.", "The isomer shift is against a source in Pt, from the density at the nucleus by a straight line that is fitted to the measured shifts of 12 sites. It misses those by nearly a fifth of their range, so the shift isn't given as a value."]}, "run_times": {"this_property": ["r²SCAN single point with electric field gradients (7 atoms, 3,159 k-points): 37 s on 16 vCPUs (Intel Xeon).", "r²SCAN single point with electric field gradients on a coarser k-mesh as a check (7 atoms, 1,470 k-points): 62 s on 4 vCPUs (Intel Xeon).", "r²SCAN single point (7 atoms, 672 k-points): 12 s on 16 vCPUs (Intel Xeon).", "Together these used 17 vCPU-minutes."]}}